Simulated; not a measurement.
{"formula": "TiZnAl2", "space_group": "P4/mmm", "property": "orbital make-up of the electronic states", "method": {"name": "r²SCAN, with Löwdin's projections of the states", "program": "our DFT code", "known_error": "In our tests on 61 crystals, our DFT code and VASP agreed within 0.05 eV on a centre and 1 point on a share nine times in ten, but another choice of orbitals often changes a share by 10 to 60% of itself, and typically moves a centre by 0.1 eV, or by 0.3 for an early metal's d and 0.7 for a metal's p."}, "notes": ["Our DFT code projects the states on free atoms' orbitals, made orthogonal by Löwdin's method, and our own script averages over energy, so counts and shares are approximate.", "A shell's centre is the mean energy of the middle 80% of its filled states, over all its element's atoms, and its marks are the means around their 10% and 90% points. Its count includes its share of the bonds, so a formally empty shell has one too.", "In our tests against measurement (in arXiv:1505.05245 and arXiv:2007.11150), r²SCAN put the d states of Zn and Cd 1.6 to 3.2 eV too high.", "Energies are from the Fermi level, and states are counted down to −17 eV. A shell may have gaps between its marks, so its centre is a mean and needn't be a level. Weight in a distant band can pull a mark far out, and the centre too.", "Densities of states are of both spins, and are converged to about 5%, except beside narrow peaks and in dips. Those at the Fermi level are averaged over about 0.1 eV, so beside a steep edge they take in its tail.", "The rest of the states lies in shells that aren't named, such as most elements' outer s, or in no orbital, as between the atoms. Most metals' empty p shells aren't projected on, so their neighbours' counts and shares take in part of that weight."], "structure": {"cell": {"a": 3.947, "c": 3.862}, "sites": [["Ti", "1a", 0, 0, 0], ["Zn", "1c", 0.5, 0.5, 0], ["Al", "2e", 0, 0.5, 0.5]], "relaxed_in": "r²SCAN", "starting_structure": "a calculated one from the Materials Project"}, "values": {"filled_shells": {"Ti 3d": {"electrons_per_atom": 3.3, "centre_eV": -1.83, "lower_mark_eV": -4.8, "upper_mark_eV": -0.4}, "Zn 3d": {"electrons_per_atom": 9.9, "centre_eV": -7.82, "lower_mark_eV": -8.1, "upper_mark_eV": -7.5}, "Al 3p": {"electrons_per_atom": 2.5, "centre_eV": -3.86, "lower_mark_eV": -8.1, "upper_mark_eV": -1.2}}, "states_at_the_fermi_level_per_eV_per_atom": 0.3, "mean_states_per_eV_per_atom_in_ranges_from_the_fermi_level": {"−1.5 to 0 eV": 0.41, "−0.3 to 0 eV": 0.34, "0 to 0.3 eV": 0.25, "0 to 1.5 eV": 0.54}, "shares_at_the_fermi_level_percent": {"Ti 3d": 67, "Al 3p": 20, "Zn 3d": 1, "the rest": 12}, "states_at_the_fermi_level_per_eV_per_atom_of_its_element": {"Ti 3d": 0.8, "Zn 3d": 0.012, "Al 3p": 0.12}}, "ground_state": {"method": "r²SCAN", "program": "our DFT code", "energy_above_hull_meV_per_atom": 0, "magnetic_order": "none"}, "notes_on_the_results": {"notes": ["Within 1.5 eV of the Fermi level the density of states, per eV and atom and averaged over about 0.1 eV, is highest (1.27) at the upper end of that range. Within 1.5 eV of the Fermi level it is lowest (0.22) at +0.25 eV."]}, "run_times": {"this_property": ["Our DFT code, r²SCAN single point with density of states (4 atoms, 9×9×9 k-mesh, 17×17×17 k-mesh for the density of states): 19 s on 4 vCPUs (AMD EPYC)."]}}